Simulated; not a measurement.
{"stack_from_the_bottom_up": "Au(111) | W(110)", "subject": "The electrical resistance and the adhesion of a clean, sharp join of two conductors, as at the floor of a via in a chip's wiring.", "series": ["Sharp joins with Au(111) (what changes is the other conductor, and with it the match of the lattices)", "Sharp joins with W(110) (what changes is the other conductor, and with it the match of the lattices)"], "method": {"structure": "Plane-wave PAW r²SCAN in our DFT code, at 0 K, with a smooth cutoff centred on 450 eV and no spin–orbit coupling. The slab has 145 atoms and 105 Å², with vacuum beyond it and a dipole correction. Its crystals share one plane lattice, at which each bulk was relaxed along the normal. Each lead's outer planes keep that bulk's spacing, and the upper ones move as one block. The rest was relaxed with 8 k-points in the plane and 0.2 eV of Gaussian smearing, without spin.", "search": "The learned potentials PET-MAD-XS and PET-MAD proposed forms, in 360 relaxations and short anneals. Those varied each crystal's translation and twin, and the number of each lead's atoms at its face (by whole formula units), which come from or go to its bulk. 2 of 2 independent searches ended within 0.01 J/m² of PET-MAD's lowest. r²SCAN relaxed 6 forms, and the lowest that kept both leads' crystals whole is given. The faces, their terminations and orientation, and the repeat were chosen, and not searched. The interfaces were kept sharp, so mixing and reaction weren't tried.", "resistance": "Landauer transmission at zero bias between two semi-infinite perfect crystals, from plane-wave PAW DFT in our DFT code, in r²SCAN, PBEsol, LAK (the meta-GGA of Lebeda, Aschebrock and Kümmel) and PBEsol+SOC (with spin–orbit coupling), all on one structure. The junction's potential comes from a slab of 276 atoms, with about 15 Å or more of each crystal, k-points that span 38 Å or more, a Gaussian smearing of 0.1 eV and no search for lower electronic states. Each crystal's potential comes from a bulk run of its own. The plane waves fade out smoothly around 420 eV in r²SCAN, 330 eV in PBEsol, 570 eV in LAK and 330 eV in PBEsol+SOC. The conductance per area, G, is averaged over the electrons' energies at 300 K, with the atoms at rest, and is summed over 50 inequivalent k-points in r²SCAN, on a fixed mesh of 12×8. With G₁ and G₂ the perfect crystals' ballistic conductances, the specific resistance is 1/G − (1/G₁ + 1/G₂)/2, a formula that takes the arriving electrons' directions to be randomised. 1 fΩ m² is 10⁻¹⁵ Ω m².", "adhesion": "The work of adhesion parts two materials. A bare lead is left with a perfect, pure face, for which any atoms come from or go to its bulk. Each half keeps the stack's plane lattice, and was shaken and relaxed by r²SCAN, with no search for reconstructions. The energies are single points with 18 k-points and 0.15 eV of smearing, extrapolated to none, each with a search for lower electronic states, which tries other magnetic orders in r²SCAN only. PBEsol and RPBE use r²SCAN's structures, scaled evenly to their own mean volume of the two leads."}, "checks_and_errors": {"resistance": "This method missed its lab check. On sharp joins of 27 pairs of elemental metals, the main method differed from the resistances measured in cold, mostly sputtered multilayers by a factor of 1.8 on average, with 16 too high, and several off by over threefold. A magnet counted by a quarter of the sum of its two spins' resistances. Without the 4 pairs that mix most in those samples the mean factor was 1.6. Where two pairs' measurements differ by over 75%, it ordered them rightly 83% of the time. Through a layer of h-BN it was many orders of magnitude under the one measurement, whose transferred sheet may not have been in clean contact. We found no usable measurement for a conducting liner, a residue or a compound's join. As a second code, SIESTA with TBtrans repeated 88 of our smaller junctions in PBEsol, on the same structures and by the same formula. Of those, 53 had a liner or residue, and 81 were drawn at random. It gave no result on 2 more. It hadn't finished 2 more. Our DFT code's whole resistance differed from SIESTA's by a median 1.9%, and by at most 17%.", "adhesion": "Works of adhesion missed our lab check, on 12 similar pairs, nearly all with Cu. Clean cells at 0 K differed from the measurements, most of which were made hot, by 99% of their size on average (10 too high).", "our_tests_of_these_stacks": "In 12 stacks, longer leads with refined k-points moved the resistance by under 4%, but by 9% through graphene. In eight, denser k-points moved the work by under 1%. Relaxing 4 Å more of each lead moved the work by up to 3%, and the resistance by up to 4% in six joins and by 5, 9 and 21% through three crystalline films. In 12 joins drawn at random, a search of twice the effort from another seed found a form over 0.01 J/m² lower once, by 0.02 J/m². Another orientation can change both values far more.", "limits": "A real join is often rough, mixed or contaminated. A small repeat has no widely spaced misfit dislocations, and fixes the crystals' orientation and strain."}, "layers_in_r²SCAN": {"lower Au": {"crystal": "fcc", "surface_cells": 14, "principal_strains_in_the_plane_percent": [1.3, 0.3], "strain_along_the_normal_percent": -1.2}, "upper W": {"crystal": "bcc", "surface_cells": 15, "principal_strains_in_the_plane_percent": [-0.3, -1.3], "strain_along_the_normal_percent": 0.7, "least_angle_between_its_closest_rows_and_those_of_the_crystal_below_deg": 0}, "atoms_added_to_the_lower_and_the_upper_lead's_perfect_face": [0, 0]}, "resistance": {"by_method": {"r²SCAN": {"specific_resistance_fOhm_m2": 3.02, "conductance_per_fOhm_m2": 0.2368, "perfect_crystal's_ballistic_conductance_per_fOhm_m2": {"lower Au": 0.851, "upper W": 0.817}, "percent_of_channels_reflected": {"lower Au": 72.2, "upper W": 71.0}, "percent_that_must_reflect_for_want_of_a_channel_at_the_same_wavevector_of_this_cell": {"lower Au": 17.0, "upper W": 13.0}, "change_in_the_resistance_on_every_other_k_point_percent": 3.9}, "PBEsol": {"specific_resistance_fOhm_m2": 2.79, "conductance_per_fOhm_m2": 0.2538, "perfect_crystal's_ballistic_conductance_per_fOhm_m2": {"lower Au": 0.848, "upper W": 0.893}, "percent_of_channels_reflected": {"lower Au": 70.1, "upper W": 71.6}, "percent_that_must_reflect_for_want_of_a_channel_at_the_same_wavevector_of_this_cell": {"lower Au": 12.0, "upper W": 16.0}, "change_in_the_resistance_on_every_other_k_point_percent": 3.3}, "LAK": {"specific_resistance_fOhm_m2": 3.53, "conductance_per_fOhm_m2": 0.2077, "perfect_crystal's_ballistic_conductance_per_fOhm_m2": {"lower Au": 0.856, "upper W": 0.714}, "percent_of_channels_reflected": {"lower Au": 75.7, "upper W": 70.9}, "percent_that_must_reflect_for_want_of_a_channel_at_the_same_wavevector_of_this_cell": {"lower Au": 23.0, "upper W": 8.0}, "program's_estimate_of_the_k_sum's_error_in_the_conductance_percent": 0.9}, "PBEsol+SOC": {"specific_resistance_fOhm_m2": 3.0, "conductance_per_fOhm_m2": 0.2348, "perfect_crystal's_ballistic_conductance_per_fOhm_m2": {"lower Au": 0.846, "upper W": 0.75}, "percent_of_channels_reflected": {"lower Au": 72.2, "upper W": 68.7}, "percent_that_must_reflect_for_want_of_a_channel_at_the_same_wavevector_of_this_cell": {"lower Au": 20.0, "upper W": 10.0}, "change_in_the_resistance_on_every_other_k_point_percent": 1.0}}, "range_across_methods_as_percent_of_their_mean": 23.9, "what_it_adds_to_a_via_of_10_by_10_nm_in_r²SCAN_ohm": 30.2, "specific_resistance_if_the_join_scattered_every_electron_at_random_from_r²SCAN's_leads_fOhm_m2": 1.2}, "adhesion": {"lower Au | upper W": {"work_of_adhesion_J_m2": {"r²SCAN": 3.21, "PBEsol": 3.52, "RPBE": 2.55}, "work_functions_of_the_parted_faces_in_r²SCAN_eV": {"lower half": 5.18, "upper half": 4.88}}}, "other_low_forms": [{"r²SCAN_energy_over_the_given_form_J_m2": 0.018, "r²SCAN_specific_resistance_fOhm_m2": 3.11}], "with_copper_for_comparison": {"Au(111) | Cu(111)": {"specific_resistance_fOhm_m2": {"r²SCAN": 0.266, "PBEsol": 0.259, "LAK": 0.279, "PBEsol+SOC": 0.262}, "work_of_adhesion_J_m2": {"r²SCAN": 2.23, "PBEsol": 2.4, "RPBE": 1.48}}, "Cu(111) | W(110)": {"specific_resistance_fOhm_m2": {"r²SCAN": 3.02, "PBEsol": 2.52, "LAK": 4.1, "PBEsol+SOC": 2.96}, "work_of_adhesion_J_m2": {"r²SCAN": 3.84, "PBEsol": 4.06, "RPBE": 3.1}}}, "bonds_and_charges_in_r²SCAN": {"lower Au | upper W": {"spacing_of_the_two_first_layers_A": 2.35, "their_ranges_of_heights_A": [0.19, 0.05], "pairs_of_the_two_materials": {"Au-W": {"shortest_A": 2.77, "within_3.37_A": {"per_nm2": 41.0, "mean_A": 2.91}}}, "atoms_at_the_interface": {"lower Au": {"Au": {"atoms": 14, "mean_bader_charge_e": -0.27}}, "upper W": {"W": {"atoms": 15, "mean_bader_charge_e": 0.25}}}}, "the leads' deeper relaxed planes": {"lower Au": {"Au": {"atoms": 28, "mean_bader_charge_e": -0.01}}, "upper W": {"W": {"atoms": 30, "mean_bader_charge_e": 0.02}}}, "net_bader_charge_e_per_nm2": {"lower Au": -4.1, "upper W": 4.1}}, "structure": {"about": "The relaxed slab. Its first 28 atoms and its next 30 are perfect crystal, which the lower and the upper lead continue.", "cell_A": [[7.7394, 0.0, 0.0], [0.0, 13.5437, 0.0], [0.0, 0.0, 34.0]], "atoms_A": [["Au", 5.57, 6.423, 8.852], ["Au", 6.123, 9.325, 8.852], ["Au", 6.676, 12.228, 8.852], ["Au", 7.229, 1.586, 8.852], ["Au", 0.042, 4.488, 8.852], ["Au", 0.595, 7.391, 8.852], ["Au", 1.148, 10.293, 8.852], ["Au", 1.701, 13.195, 8.852], ["Au", 2.254, 2.554, 8.852], ["Au", 2.806, 5.456, 8.852], ["Au", 3.359, 8.358, 8.852], ["Au", 3.912, 11.26, 8.852], ["Au", 4.465, 0.619, 8.852], ["Au", 5.018, 3.521, 8.852], ["Au", 5.028, 8.029, 6.5], ["Au", 5.581, 10.931, 6.5], ["Au", 6.134, 0.29, 6.5], ["Au", 6.687, 3.192, 6.5], ["Au", 7.239, 6.094, 6.5], ["Au", 0.053, 8.996, 6.5], ["Au", 0.606, 11.899, 6.5], ["Au", 1.158, 1.257, 6.5], ["Au", 1.711, 4.159, 6.5], ["Au", 2.264, 7.062, 6.5], ["Au", 2.817, 9.964, 6.5], ["Au", 3.37, 12.866, 6.5], ["Au", 3.923, 2.225, 6.5], ["Au", 4.475, 5.127, 6.5], ["W", 3.07, 0.158, 25.022], ["W", 0.49, 12.798, 25.022], ["W", 5.65, 11.895, 25.022], ["W", 3.07, 10.993, 25.022], ["W", 0.49, 10.09, 25.022], ["W", 5.65, 9.187, 25.022], ["W", 3.07, 8.284, 25.022], ["W", 0.49, 7.381, 25.022], ["W", 5.65, 6.478, 25.022], ["W", 3.07, 5.575, 25.022], ["W", 0.49, 4.672, 25.022], ["W", 5.65, 3.769, 25.022], ["W", 3.07, 2.866, 25.022], ["W", 0.49, 1.963, 25.022], ["W", 5.65, 1.06, 25.022], ["W", 4.36, 12.798, 27.277], ["W", 1.78, 11.895, 27.277], ["W", 6.94, 10.993, 27.277], ["W", 4.36, 10.09, 27.277], ["W", 1.78, 9.187, 27.277], ["W", 6.94, 8.284, 27.277], ["W", 4.36, 7.381, 27.277], ["W", 1.78, 6.478, 27.277], ["W", 6.94, 5.575, 27.277], ["W", 4.36, 4.672, 27.277], ["W", 1.78, 3.769, 27.277], ["W", 6.94, 2.866, 27.277], ["W", 4.36, 1.963, 27.277], ["W", 1.78, 1.06, 27.277], ["W", 6.94, 0.158, 27.277], ["Au", 7.335, 1.591, 15.865], ["Au", 0.228, 4.458, 15.991], ["Au", 0.588, 7.481, 16.005], ["Au", 0.911, 10.43, 15.955], ["Au", 1.601, 13.259, 15.834], ["Au", 2.437, 2.538, 15.921], ["Au", 2.94, 5.457, 16.009], ["Au", 3.266, 8.478, 15.991], ["Au", 3.667, 11.377, 15.927], ["Au", 4.467, 0.652, 15.824], ["Au", 5.226, 3.488, 15.962], ["Au", 5.639, 6.469, 16.014], ["Au", 5.945, 9.463, 15.975], ["Au", 6.482, 12.32, 15.883], ["Au", 6.756, 3.256, 13.54], ["Au", 7.271, 6.132, 13.641], ["Au", 7.715, 9.022, 13.609], ["Au", 0.524, 11.92, 13.513], ["Au", 1.195, 1.32, 13.478], ["Au", 1.781, 4.214, 13.583], ["Au", 2.261, 7.093, 13.642], ["Au", 2.718, 9.988, 13.58], ["Au", 3.326, 12.895, 13.485], ["Au", 3.981, 2.294, 13.501], ["Au", 4.532, 5.173, 13.62], ["Au", 4.986, 8.057, 13.631], ["Au", 5.48, 10.954, 13.547], ["Au", 6.135, 0.336, 13.474], ["Au", 6.143, 4.856, 11.211], ["Au", 6.666, 7.717, 11.227], ["Au", 7.209, 10.596, 11.195], ["Au", 0.064, 13.529, 11.167], ["Au", 0.631, 2.929, 11.179], ["Au", 1.157, 5.811, 11.223], ["Au", 1.683, 8.672, 11.219], ["Au", 2.243, 11.568, 11.183], ["Au", 2.84, 0.97, 11.165], ["Au", 3.388, 3.896, 11.194], ["Au", 3.911, 6.764, 11.228], ["Au", 4.443, 9.631, 11.208], ["Au", 5.023, 12.547, 11.173], ["Au", 5.609, 1.952, 11.169], ["W", 6.94, 2.894, 18.285], ["W", 4.354, 1.987, 18.277], ["W", 1.779, 1.077, 18.284], ["W", 6.953, 0.163, 18.288], ["W", 4.383, 12.792, 18.273], ["W", 1.8, 11.877, 18.266], ["W", 6.946, 10.964, 18.273], ["W", 4.349, 10.058, 18.281], ["W", 1.757, 9.157, 18.287], ["W", 6.912, 8.261, 18.298], ["W", 4.338, 7.368, 18.311], ["W", 1.772, 6.476, 18.319], ["W", 6.946, 5.585, 18.318], ["W", 4.373, 4.693, 18.31], ["W", 1.79, 3.797, 18.299], ["W", 0.5, 1.965, 20.505], ["W", 5.657, 1.062, 20.497], ["W", 3.074, 0.157, 20.492], ["W", 0.489, 12.796, 20.494], ["W", 5.645, 11.893, 20.498], ["W", 3.064, 10.991, 20.5], ["W", 0.484, 10.088, 20.507], ["W", 5.643, 9.186, 20.516], ["W", 3.064, 8.284, 20.525], ["W", 0.485, 7.382, 20.53], ["W", 5.647, 6.478, 20.534], ["W", 3.07, 5.574, 20.534], ["W", 0.493, 4.671, 20.529], ["W", 5.656, 3.768, 20.52], ["W", 3.079, 2.866, 20.512], ["W", 1.78, 1.057, 22.758], ["W", 6.941, 0.156, 22.756], ["W", 4.362, 12.799, 22.756], ["W", 1.783, 11.897, 22.757], ["W", 6.942, 10.995, 22.761], ["W", 4.362, 10.093, 22.764], ["W", 1.781, 9.191, 22.766], ["W", 6.94, 8.287, 22.768], ["W", 4.36, 7.383, 22.77], ["W", 1.779, 6.478, 22.772], ["W", 6.938, 5.573, 22.771], ["W", 4.358, 4.669, 22.77], ["W", 1.778, 3.765, 22.769], ["W", 6.938, 2.862, 22.765], ["W", 4.359, 1.959, 22.761]]}, "run_times": ["r²SCAN relaxation of a bulk crystal, in our DFT code, 2 runs (1 atoms): 5 to 7 s each on 8 vCPUs (AMD EPYC).", "r²SCAN relaxation of the bulk crystals on their common plane lattice, in our DFT code (1 atoms): 52 s on 16 vCPUs (AMD EPYC).", "search for the stack's forms with the learned potentials PET-MAD-XS and PET-MAD, 2 runs (145 atoms): 640 to 689 s each on 16 vCPUs (AMD EPYC).", "r²SCAN relaxation of the stack, in our DFT code, 6 runs (143 to 146 atoms): 220 to 637 s each on 32 vCPUs (AMD EPYC, Intel Xeon).", "r²SCAN single point of a strained bulk crystal, in our DFT code (1 atoms): 54 s on 16 vCPUs (Intel Xeon).", "r²SCAN single point, in our DFT code, 2 runs (145 atoms): 68 to 73 s each on one H100.", "r²SCAN relaxation of one of the parted halves, in our DFT code, 2 runs (70 to 75 atoms): 98 to 146 s each on 16 vCPUs (AMD EPYC).", "r²SCAN single point, in our DFT code, 2 runs (70 to 75 atoms): 573 to 1,555 s each on 16 vCPUs (AMD EPYC, Intel Xeon).", "PBEsol relaxation of a bulk crystal, in our DFT code, 2 runs (1 atoms): 4 to 6 s each on 8 vCPUs (AMD EPYC).", "PBEsol single point, in our DFT code (70 atoms): 369 s on 16 vCPUs (Intel Xeon).", "RPBE relaxation of a bulk crystal, in our DFT code, 2 runs (1 atoms): 5 to 6 s each on 8 vCPUs (AMD EPYC).", "RPBE single point, in our DFT code, 2 runs (70 to 75 atoms): 285 to 1,471 s each on 16 vCPUs (AMD EPYC, Intel Xeon).", "PBEsol single point, in our DFT code, in which at least one calculation stopped for want of memory: 514 s on 16 vCPUs (Intel Xeon).", "PBEsol single point, in our DFT code, 2 runs (75 to 145 atoms): 29 to 39 s each on one H100.", "RPBE single point, in our DFT code (145 atoms): 39 s on one H100.", "r²SCAN transmission in our DFT code, 2 runs (276 atoms): 167 to 171 s each on one H100.", "PBEsol transmission in our DFT code (276 atoms): 184 s on one H100.", "LAK transmission in our DFT code, 2 runs (276 atoms): 237 to 1,153 s each on one H100.", "PBEsol+SOC transmission in our DFT code (276 atoms): 984 s on one H100."]}